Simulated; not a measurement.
{"formula": "Tl2AgSn3S8", "space_group": "R3m", "property": "magnetic ground state among collinear orders", "method": {"name": "r²SCAN+rVV10", "program": "dft", "known_error": "On metals with no moment on V to Ni or in an f shell in our tests, it told rightly whether a magnet has a net moment or is an antiferromagnet in 4 of 7, gave moments to 7 of 18 that have no magnetic order, and made weak magnets' moments several times too large. Its competing phases and elements may have used any of our builds. Put on one zero, their energies agreed within 0.13 meV per atom in nine of ten, but about one magnetic run in fifty ended in another state."}, "notes": ["The moments are spins alone, and a site's is that within a sphere whose radius is about 0.4 of its atom's shortest bond.", "A label such as S3 counts that element's sites, in the structure's order.", "The values with spin–orbit coupling rest on a further run, with no atom moved and the spins started along c. All the others leave it out.", "r²SCAN+rVV10 can give a metal moments that are too large, or that the real one lacks, and can choose the wrong order."], "caution": "Some of these results are doubtful; see the notes after them.", "values": {"magnetic_order": "ferromagnetic", "kind_of_order_is_decided_in_this_method": true, "net_moment_μB_per_formula_unit": 1.0, "magnetisation_T": 0.031, "site_moments_μB": {"Ag": 0.24, "S3": 0.09, "S4": 0.11}, "spin_polarisation_at_fermi_level_percent": -95, "whole_band_gap_of_the_insulating_spin_eV": 0.72, "with_spin_orbit": {"sizes_of_spin_moments_μB": {"Ag": 0.24}, "net_spin_moment_μB_per_formula_unit": 1.0}, "without_it_on_the_same_k_points": {"sizes_of_spin_moments_μB": {"Ag": 0.24}, "net_spin_moment_μB_per_formula_unit": 1.0}, "list_of_orders": [{"order": "parallel spins", "energy_meV_per_magnetic_atom": 0}, {"order": "spins opposed in none of the Ag–Ag pairs at 7.42 Å and all at 9.02 Å", "energy_meV_per_magnetic_atom": 10.3}, {"order": "spins opposed in 1/3 of the Ag–Ag pairs at 7.42 Å and 1/6 at 9.02 Å", "energy_meV_per_magnetic_atom": 19.5}, {"order": "spins opposed in 2/3 of the Ag–Ag pairs at 7.42 Å and 2/3 at 9.02 Å", "energy_meV_per_magnetic_atom": 25}]}, "structure": {"cell": {"a": 7.422, "c": 23.864}, "sites": [["Tl", "3a", 0, 0, 0], ["Tl", "3a", 0, 0, 0.3557], ["Ag", "3a", 0, 0, 0.503], ["Sn", "9b", 0.1636, 0.8364, 0.833], ["S", "3a", 0, 0, 0.2252], ["S", "3a", 0, 0, 0.7692], ["S", "9b", 0.1611, 0.8389, 0.1063], ["S", "9b", 0.1716, 0.8284, 0.5604]], "relaxed_in": "r²SCAN+rVV10", "starting_structure": "a calculated one from the Alexandria database"}, "ground_state": {"method": "r²SCAN+rVV10", "program": "dft", "energy_above_hull_meV_per_atom": 66}, "notes_on_the_results": {"notes": ["By their coarse meshes of k-points, the list's energies can be several meV off.", "The polarisation is averaged over about 0.1 eV, and is negative since it favours the minority spin.", "This is the lowest state found from eight collinear starts. The list's distances and energies, per Ag, are from rougher runs with fewer k-points, on the structure relaxed from parallel spins. With the two compared states relaxed and with the full k-points, the best other state lies 6.2 meV per Ag higher. The list leaves out further states, from +32 up.", "The Ag ions lie on a symmetry axis and, by a rough count from the net moment, may have their d level partly filled. Uniform strains that split it led to no clearly lower state, but no run started from a Jahn–Teller distortion that alternates from ion to ion. So r²SCAN+rVV10 could have missed a gap that needs such a distortion, or an order of the orbitals or charges.", "The ground state's Fermi level lies about 0.3 eV below a gap of about 0.4 eV, with 1 hole between them for every 14 atoms. It is a half-metal, with its gap in the majority spin."]}}